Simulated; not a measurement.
{"formula": "BaIr2GeB", "space_group": "I4mm", "property": "electric field gradients and quadrupole couplings", "method": {"name": "r²SCAN", "program": "dft", "known_error": "These runs use's own PAW data, which differ from the ground state's."}, "notes": ["The gradients are for atoms at rest. Vzz is the tensor's principal value of largest size. A coupling is the size of eQVzz/h, for the isotope's tabulated quadrupole moment Q (Stone, IAEA, INDC(NDS)-0833, 2021).", "Spin–orbit coupling is left out, which can move the gradients at and beside Ir. In our tests it moved some heavy elements' by next to nothing, and Bi's in Bi₂Se₃ by over half."], "caution": "Some of these results are doubtful; see the notes after them.", "structure": {"cell": {"a": 4.029, "c": 12.04}, "sites": [["Ba", "2a", 0, 0, 0], ["Ir", "4b", 0, 0.5, 0.2328], ["Ge", "2a", 0, 0, 0.3495], ["B", "2a", 0, 0, 0.6789]], "relaxed_in": "r²SCAN", "starting_structure": "a calculated one from the Open Quantum Materials Database"}, "values": {"sites": {"Ba": {"Vzz_1e21_V_per_m2": -16.3, "asymmetry": 0.0, "isotope": "137Ba", "quadrupole_coupling_size_MHz": 93.0, "highest_NQR_line_MHz": 46.5}, "Ir": {"Vzz_1e21_V_per_m2": 27.1, "asymmetry": 0.46, "Vzz_axis": "along c", "isotope": "191Ir", "quadrupole_coupling_size_MHz": 536, "highest_NQR_line_MHz": 277}, "Ge": {"Vzz_1e21_V_per_m2": -5.88, "asymmetry": 0.0, "isotope": "73Ge", "quadrupole_coupling_size_MHz": 27.9, "highest_NQR_line_MHz": 4.64}, "B": {"Vzz_1e21_V_per_m2": 1.85, "asymmetry": 0.0, "isotope": "11B", "quadrupole_coupling_size_MHz": 1.82, "highest_NQR_line_MHz": 0.909}}}, "ground_state": {"method": "r²SCAN", "program": "dft", "energy_above_hull_meV_per_atom": 23, "magnetic_order": "none"}, "notes_on_the_results": {"notes": ["By Löwdin's projections in the DFT code, Ir's d orbitals hold 7.95 electrons, and dxy + dx²−y² − (dxz + dyz)/2 − dz² is −0.28, with z along the axis of Vzz. These counts move charge from anions to cations, so they compare only between sites with like neighbours, and to about 0.03 electron. A positive imbalance makes Vzz more positive, but uneven p orbitals, which aren't counted, often outweigh it.", "The gradient at Ir is less sure than the known error says.", "At Ba, Ge and B, a coarser mesh of k-points may change the gradient by up to a quarter, or by 0.04 × 10²¹ V/m² where it is small."]}, "run_times": {"this_property": ["r²SCAN single point with electric field gradients (5 atoms, 4,000 k-points): 61 s on 4 vCPUs (Intel Xeon).", "r²SCAN single point with electric field gradients on a coarser k-mesh as a check (5 atoms, 1,944 k-points): 45 s on 4 vCPUs (Intel Xeon).", "r²SCAN single point (5 atoms, 864 k-points): 20 s on 4 vCPUs (Intel Xeon).", "Together these used 8.4 vCPU-minutes."]}}